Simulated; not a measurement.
{"material": "amorphous Si₆₇C₃₃ at 2.376 g/cm³", "nominal_atomic_percent": {"C": 33.0, "Si": 67.0}, "how_its_cells_were_made": "Learned potentials (NEPs) cooled 6 melts of about 100 atoms (starting temperature 3100 to 3600 K) at 28 to 120 K/ps, at the stated density. Of several coolings of each, the amorphous one of lowest energy was annealed by the learned potential PET-MAD. The amorphous ones were 6 from the NEP fitted to PBEsol. VASP, in r²SCAN+rVV10 without spin, then relaxed each glass's atoms at 0 K. Springs hindered gas molecules from forming while it was hot. The density is an input. So fast a quench leaves far more dangling bonds than a real film has, and the composition may really crystallise or unmix.", "cells": 6, "density": {"method": "It's an input.", "g_per_cm3": 2.38}, "pressure": {"method": "The static pressure at that density, in r²SCAN+rVV10 by our DFT code.", "known_error": "It was within 1.5 GPa of VASP's in 19 films. It depends on the quench, and isn't a prediction of a deposited film's stress.", "gpa": -6.3}, "thermal_conductivity": {"method": "Calculated by the harmonic theory of Allen and Feldman, in r²SCAN+rVV10 without spin, by our plane-wave PAW DFT code. That relaxed each cell's atoms again at its volume, to 0.003 eV/Å, and found its force constants by perturbation theory, at 500 eV and the k-point (¼, ¼, ¼). They were interpolated to 4×4×4 wavevectors, with the long-ranged forces of the Born charges. Those forces are left out in cells 1, 2, 4, 5 and 6, where the filled and empty levels at that k-point, which may be a defect's, lie within 0.5 eV, and the levels there are smeared by 0.05 eV. A mode's diffusivity sums its couplings to the others by the heat flux, and we gave that sum's delta function a Gaussian's standard deviation of 1.3 to 1.4 meV, which is four spacings of the lower half of the modes. The modes have Bose–Einstein statistics, and the structure is frozen at every temperature. Anharmonicity, the long free paths of sound waves, any electrons' heat and a film's interfaces are left out.", "known_error": "It failed its check, and can read far too low. For 17 films of silicon nitride, silicon and carbon at room temperature, it gave a median 0.7 of the measured value, and 0.4 to 1.0 for eight in ten. It told them apart no better than one constant does. Hydrogenated silicon came out at a third of the measured value, and a bulk diamond-like carbon at under a tenth. Three carbon films read 0.8 to 1.5 at room temperature, and 0.4 to 0.9 at 100 K.", "numerical_tests": "In tests on ten networks' cells, more k-points moved the value at 300 K by 1% or less, and the Born charges' forces by up to 3%. Twice the atoms raised silicon's by 11%. VASP's force constants, with our own sum, agreed within about 1% in one cell.", "cautions": ["Some of these results are doubtful; see the notes after them."], "at_300_k_w_per_m_k": 0.839, "its_standard_error_over_the_cells": 0.02, "by_cell_at_300_k_w_per_m_k": {"1": 0.846, "2": 0.833, "3": 0.857, "4": 0.861, "5": 0.878, "6": 0.759}, "thermal_diffusivity_at_300_k_mm2_per_s": 0.468, "by_temperature_w_per_m_k": {"100 K": 0.418, "150 K": 0.604, "200 K": 0.719, "250 K": 0.792, "300 K": 0.839, "400 K": 0.894, "500 K": 0.922, "600 K": 0.938}, "notes_on_the_results": {"cautions": ["In cell 4, halving or doubling the Gaussian changes the value at 300 K by 10%.", "In every cell, halving or doubling the Gaussian changes the value at 100 K by 14 to 20%."]}}, "minimum_thermal_conductivity": {"method": "Cahill and Pohl's formula, for comparison, with the speeds of sound from Voigt's averages of VASP's r²SCAN+rVV10 elastic constants. For those a learned potential proposed how the ions follow a strain.", "known_error": "For 17 films, the value at 300 K was a median 0.75 of the measured one, and 0.55 to 1.5 for eight in ten. It told them apart no better than one constant does.", "longitudinal_and_transverse_speeds_km_per_s": [8.34, 5.26], "at_300_k_w_per_m_k": 1.3, "at_high_temperature_w_per_m_k": 1.7}, "thermodynamics": {"method": "Our harmonic sums over the same r²SCAN+rVV10 modes of our DFT code, at constant volume.", "known_error": "They weren't checked against measurements. They leave out anharmonicity, expansion, the glass transition and the configurational entropy.", "heat_capacity_j_per_g_k": {"100 K": 0.228, "150 K": 0.406, "200 K": 0.553, "250 K": 0.668, "300 K": 0.754, "400 K": 0.87, "500 K": 0.938, "600 K": 0.981}, "vibrational_entropy_at_300_k_j_per_k_and_mole_of_atoms": 14.5, "zero_point_energy_mev_per_atom": 82.4}, "vibrations": {"method": "Our sums over the same harmonic r²SCAN+rVV10 modes and Allen–Feldman diffusivities of our DFT code, with the cells pooled. A participation ratio is 1 where all atoms share a mode's energy equally.", "known_error": "They weren't checked against measurements. In four cells of various glasses, VASP's wavenumbers agreed within about 5 cm⁻¹ (root mean square). So small a cell describes the lowest band poorly, and overstates a localised mode's participation ratio.", "columns": ["per cent of the modes", "their mean diffusivity in mm²/s", "per cent of the conductivity at 300 K", "their mean participation ratio at Γ", "per cent of the infrared intensity at Γ, by the Born charges of cell 3"], "by_wavenumber_per_cm": {"0 to 100": [1.5, 2.818, 13.2, 0.08, 0.2], "100 to 200": [12.3, 0.779, 28.3, 0.36, 0.4], "200 to 300": [18.5, 0.561, 28.5, 0.45, 1.6], "300 to 400": [17.4, 0.438, 18.8, 0.43, 1.7], "400 to 500": [14.9, 0.252, 8.1, 0.34, 2.6], "500 to 600": [8.6, 0.09, 1.4, 0.17, 6.3], "600 to 700": [9.4, 0.055, 0.8, 0.11, 23.8], "700 to 800": [9.7, 0.059, 0.7, 0.11, 38.3], "800 to 900": [5.1, 0.034, 0.2, 0.06, 16.7], "900 to 1000": [2.2, 0.015, 0.0, 0.03, 7.9], "1000 to 1100": [0.3, 0.002, 0.0, 0.02, 0.6], "1100 to 1200": [0.1, 0.0, 0.0, 0.01, 0.0]}}, "run_times": ["r²SCAN+rVV10 relaxation, perturbation theory and Allen–Feldman sums in our DFT code, 5 runs (100 atoms): 473 to 612 s each on 16 vCPUs (AMD EPYC).", "r²SCAN+rVV10 relaxation, perturbation theory with a field and Allen–Feldman sums in our DFT code (100 atoms): 827 s on 16 vCPUs (AMD EPYC)."]}